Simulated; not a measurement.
{"formula": "Sr2Pd4InSn", "space_group": "P-3m1", "property": "Mössbauer parameters", "of": {"nucleus": "119Sn"}, "method": {"name": "r²SCAN", "program": "dft", "known_error": "In our tests its isomer shifts missed 27 measured ones by 0.12 mm/s on average, and its splittings were typically a quarter off, and too large for tin(II)."}, "notes": ["The parameters are for atoms at rest. Velocities are for the γ ray of 23.87 keV. The splitting has the sign of eQVzz, for the excited level's tabulated quadrupole moment Q of −132 mb (Stone, IAEA, INDC(NDS)-0833, 2021).", "The isomer shift is against CaSnO₃ or SnO₂, from the density at the nucleus by a straight line that is fitted to the measured shifts of 27 sites. How well it ranks similar crystals hasn't been tested.", "Spin–orbit coupling is left out, which can move the gradients at and beside In and Sn. In our tests it moved some heavy elements' by next to nothing, and Bi's in Bi₂Se₃ by over half."], "structure": {"cell": {"a": 4.605, "c": 10.422}, "sites": [["Sr", "2d", "1/3", "2/3", 0.25], ["Pd", "2d", "1/3", "2/3", 0.5487], ["Pd", "2d", "1/3", "2/3", 0.951], ["In", "1a", 0, 0, 0], ["Sn", "1b", 0, 0, 0.5]], "relaxed_in": "r²SCAN", "starting_structure": "a calculated one from the Open Quantum Materials Database"}, "values": {"sites": {"Sn": {"isomer_shift_mm_per_s": 1.64, "quadrupole_splitting_mm_per_s": -1.5, "Vzz_1e21_V_per_m2": 18.1, "asymmetry": 0, "Vzz_axis": "along c"}}}, "ground_state": {"method": "r²SCAN", "program": "dft", "energy_above_hull_meV_per_atom": 21, "magnetic_order": "none"}, "notes_on_the_results": {"notes": ["By Löwdin's projections, Sn's valence shell holds 1.32 s and 2.92 p electrons, of which the p orbital along the axis of Vzz holds 0.93 electrons, and the two across it 1.00 each on average. These counts move charge from anions to cations, so they compare only between sites with like neighbours, and to about 0.03 electron. In our tests an imbalance of under 0.2 electron followed the gradient poorly. In a few test crystals an s electron was worth about +3.6 mm/s of shift, and a p electron −0.4."]}, "run_times": {"this_property": ["r²SCAN single point with electric field gradients, 2 runs (8 atoms): 9 s (1,125 k-points) and 20 s (2,592 k-points) on 16 vCPUs (AMD EPYC).", "r²SCAN single point (8 atoms, 605 k-points): 26 s on 4 vCPUs (AMD EPYC).", "Together these used 9.5 vCPU-minutes."]}}